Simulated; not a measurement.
{"series": "Ions by the loss of CO from Zr(CO)X4, in the gas", "what_changes": "the ligand X", "about": "These values are gathered from the members' own records, and the series may have further members that aren't given here. A pair of members is compared in the methods that have both. The methods disagree on it if two put it in opposite orders, each by more than any stated margin, and it's otherwise too close to tell if one is within that margin. Signs are counted likewise. A percentage is null where the mean size is within the margin. Agreement between methods doesn't show that they're right.", "quantities": [{"quantity": "the threshold at 0 K of dissociative ionisation, in eV", "methods_and_checks": ["A threshold is the least energy that an electron has to bring for the parts at rest, with no barrier or resonance calculated, and a negative one means that the step gives out energy. Single points in PySCF, in a triple-zeta basis with diffuse functions (quadruple zeta for CCSD(T)), on ωB97X-D3(BJ) structures, with a shared spin–orbit shift and, unless the value is vertical, zero-point energy. A member may never have been made. Each ion has the lowest form that any start reached. Other isomers weren't searched for, and may lie lower. The check that follows covers only the members that are marked as within it. On 16 measured thresholds of dissociative ionisation (of halomethanes, three hydrides and three carbonyls), ωB97M-V is off by a mean of 0.25 eV (2.1%), which passes the limit of 3% that was set beforehand, as do its trends."], "members": [{"member": "e⁻ + ZrF4(CO) → ZrF4⁺ + CO + 2 e⁻ (X = F)", "ωB97M-V": 14.08, "PBE0-D3(BJ)": 13.92, "r²SCAN-D4": 13.75, "B2GP-PLYP-D3(BJ)": 14.35, "CCSD(T)": 14.41}, {"member": "e⁻ + ZrCl4(CO) → ZrCl4⁺ + CO + 2 e⁻ (X = Cl)", "ωB97M-V": 11.52, "PBE0-D3(BJ)": 11.39, "r²SCAN-D4": 11.35, "B2GP-PLYP-D3(BJ)": 11.58, "CCSD(T)": 11.62}, {"member": "e⁻ + Zr(OMe)4(CO) → Zr(OMe)4⁺ + CO + 2 e⁻ (X = OMe, methoxo)", "ωB97M-V": 9.09, "PBE0-D3(BJ)": 8.93, "r²SCAN-D4": 8.77, "B2GP-PLYP-D3(BJ)": 9.14}], "agreement": {"margin": 0.05, "all methods": {"on_each_member's_sign": {"agree": 3, "disagree": 0}, "on_each_pair's_order": {"agree": 3, "disagree": 0}}, "PBE0-D3(BJ) against ωB97M-V": {"on_each_member's_sign": {"agree": 3, "disagree": 0}, "on_each_pair's_order": {"agree": 3, "disagree": 0}, "mean_difference": -0.15, "mean_absolute_difference_as_percent_of_the_mean_size": 1.3, "mean_absolute_difference_in_changes_between_members_as_percent_of_their_mean_size": 0.6}, "r²SCAN-D4 against ωB97M-V": {"on_each_member's_sign": {"agree": 3, "disagree": 0}, "on_each_pair's_order": {"agree": 3, "disagree": 0}, "mean_difference": -0.273, "mean_absolute_difference_as_percent_of_the_mean_size": 2.4, "mean_absolute_difference_in_changes_between_members_as_percent_of_their_mean_size": 3.2}, "B2GP-PLYP-D3(BJ) against ωB97M-V": {"on_each_member's_sign": {"agree": 3, "disagree": 0}, "on_each_pair's_order": {"agree": 3, "disagree": 0}, "mean_difference": 0.127, "mean_absolute_difference_as_percent_of_the_mean_size": 1.1, "mean_absolute_difference_in_changes_between_members_as_percent_of_their_mean_size": 4.4}, "CCSD(T) against ωB97M-V": {"on_each_member's_sign": {"agree": 2, "disagree": 0}, "on_each_pair's_order": {"agree": 1, "disagree": 0}, "mean_difference": 0.215, "mean_absolute_difference_as_percent_of_the_mean_size": 1.7, "mean_absolute_difference_in_changes_between_members_as_percent_of_their_mean_size": 9.0}}}, {"quantity": "the threshold at 0 K of dissociative attachment, with the electron on what remains, in eV", "methods_and_checks": ["A threshold is the least energy that an electron has to bring for the parts at rest, with no barrier or resonance calculated, and a negative one means that the step gives out energy. Single points in PySCF, in a triple-zeta basis with diffuse functions (quadruple zeta for CCSD(T)), on ωB97X-D3(BJ) structures, with a shared spin–orbit shift and, unless the value is vertical, zero-point energy. A member may never have been made. Each ion has the lowest form that any start reached. Other isomers weren't searched for, and may lie lower. Thresholds of attachment aren't checked against measurements."], "members": [{"member": "e⁻ + ZrF4(CO) → ZrF4⁻ + CO (X = F)", "ωB97M-V": -0.28, "PBE0-D3(BJ)": -0.28, "r²SCAN-D4": -0.29, "B2GP-PLYP-D3(BJ)": -0.24, "CCSD(T)": -0.27}, {"member": "e⁻ + ZrCl4(CO) → ZrCl4⁻ + CO (X = Cl)", "ωB97M-V": -1.46, "PBE0-D3(BJ)": -1.31, "r²SCAN-D4": -1.24, "B2GP-PLYP-D3(BJ)": -1.24, "CCSD(T)": -1.35}, {"member": "e⁻ + Zr(OMe)4(CO) → Zr(OMe)4⁻ + CO (X = OMe, methoxo)", "ωB97M-V": 0.63, "PBE0-D3(BJ)": 0.6, "r²SCAN-D4": 0.47, "B2GP-PLYP-D3(BJ)": 0.73}], "agreement": {"margin": 0.05, "all methods": {"on_each_member's_sign": {"agree": 3, "disagree": 0}, "on_each_pair's_order": {"agree": 3, "disagree": 0}}, "PBE0-D3(BJ) against ωB97M-V": {"on_each_member's_sign": {"agree": 3, "disagree": 0}, "on_each_pair's_order": {"agree": 3, "disagree": 0}, "mean_difference": 0.04, "mean_absolute_difference_as_percent_of_the_mean_size": 7.6, "mean_absolute_difference_in_changes_between_members_as_percent_of_their_mean_size": 8.6}, "r²SCAN-D4 against ωB97M-V": {"on_each_member's_sign": {"agree": 3, "disagree": 0}, "on_each_pair's_order": {"agree": 3, "disagree": 0}, "mean_difference": 0.0167, "mean_absolute_difference_as_percent_of_the_mean_size": 16.5, "mean_absolute_difference_in_changes_between_members_as_percent_of_their_mean_size": 18.2}, "B2GP-PLYP-D3(BJ) against ωB97M-V": {"on_each_member's_sign": {"agree": 3, "disagree": 0}, "on_each_pair's_order": {"agree": 3, "disagree": 0}, "mean_difference": 0.12, "mean_absolute_difference_as_percent_of_the_mean_size": 15.2, "mean_absolute_difference_in_changes_between_members_as_percent_of_their_mean_size": 8.6}, "CCSD(T) against ωB97M-V": {"on_each_member's_sign": {"agree": 2, "disagree": 0}, "on_each_pair's_order": {"agree": 1, "disagree": 0}, "mean_difference": 0.06, "mean_absolute_difference_as_percent_of_the_mean_size": 6.9, "mean_absolute_difference_in_changes_between_members_as_percent_of_their_mean_size": 8.5}}}]}